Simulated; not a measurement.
{"molecule": "Ga(OAc)3", "what": "The cross section and rate for the ionisation of tris(acetato)gallium by electrons, with its polarisability, in the gas", "formula": "C6H9GaO6", "ligands": {"OAc": "acetato"}, "about": "Each species is calculated as one molecule in vacuum, in its lowest form found. Molecules are chosen to fill series, and some have never been made.", "series": ["The ions of M(OAc)3, in the gas", "The ions of GaX3, in the gas", "The ions of GaMe₃₋ₙ(OAc)ₙ, in the gas", "The ions of Ga(OAc)ₙ, in the gas"], "method": {"structure": "The lowest form found of the neutral, a singlet, from starts that the learned potential OrbMol-v2 proposed. It was relaxed in ωB97X-D3(BJ), in PySCF.", "cross_section": "The binary-encounter-Bethe (BEB) model of Kim and Rudd (Phys. Rev. A 50, 3954), a formula with no fitted constant, on the binding and kinetic energies of Hartree–Fock orbitals from PySCF 2.15.1. Those are in def2-TZVP. The level with the largest share (97%) of the orbital that ωB97X-D3(BJ)'s ion lacks is moved to ωB97M-V's vertical ionisation energy, as is any that lies above that, and the others keep Hartree–Fock's energies, which are often too deep. The rates depend strongly on those levels, so they're rougher than the peak. It's the total over all the ions that a collision gives, but leaves out excitation followed by autoionisation. Orbitals of like energies are listed together. Atoms beyond Ne have that basis uncontracted, and SBKJC core potentials, after Huo and Kim (Chem. Phys. Lett. 319, 576). Ionisation from those cores is left out.", "on_G₀W₀'s_levels": "The same sum, on ωB97X-D3(BJ)'s orbitals in that basis, with their binding energies from PySCF's G₀W₀ (density-fitted, by analytic continuation), and with no level moved. Each estimates a band of the photoelectron spectrum, without spin–orbit coupling, though beyond about 20 eV a real band often breaks up into satellites. Levels that DFT puts deeper than 40 eV only keep DFT's energies, and are marked so. A level's make-up is Löwdin's, in the free atoms' orbitals.", "dipole_and_polarisability": "ωB97M-V without its VV10 term, in PySCF, with all electrons in x2c-TZVPPall and diffuse functions. The polarisability is the electronic part alone, from the dipole in small static fields."}, "checks_against_measurements": ["On 13 measured peak cross sections of main-group molecules (etchants, CO2 and halides of Si, Ga, Ge and Sn), BEB on Hartree–Fock's levels is off by a mean of 1.54 Å² (20.6%), and it misses the limits that were set beforehand (20% in values, 50% in their differences, and 85% of those with the right sign). Its mean signed error is -9.8%, and its largest is 3.71 Å². Its differences between related molecules are 38% off, and 10 of the 11 that are clearly not zero have the right sign. On those 13, BEB on G₀W₀'s levels is off by 22.7%, and misses the limits too. On 7 more (alcohols, oxides of nitrogen and C2H2), which are too few to judge, the two are off by 12.5% and 20.6%, or 16.1% and 19.5% with a rough value for SiMe4.", "The rates, and the cross sections away from the peak, aren't checked.", "On 240 measured photoelectron bands up to 20 eV, of 50 small closed-shell molecules with no metal (matched in order), G₀W₀ is off by a mean of 0.24 eV (1.6%) and at most 1.0 eV, which passes the limit of 3% that was set beforehand. On 58 measured first bands of closed shells, many with heavy atoms, G₀W₀ is off by a mean of 0.15 eV (1.3%) and at most 0.5 eV, which passes the limit of 3% that was set beforehand. Radicals' aren't checked.", "On 16 measured polarisabilities (of hydrides, halides, three metallocenes and OsO4), ωB97M-V is off by a mean of 0.31 Å³ (3.6%), which passes the limit of 6% that was set beforehand, as do its trends. It had no case like this one, so this counts as unchecked."], "vertical_ionisation_energy_eV": {"ωB97M-V": 10.76, "PBE0-D3(BJ)": 10.16, "r²SCAN-D4": 9.63, "B2GP-PLYP-D3(BJ)": 10.57}, "Hartree–Fock_orbitals_[binding_eV,kinetic_eV,electrons]": [[12.7, 72.1, 4, "moved to the ionisation energy"], [12.9, 62.2, 6], [13.4, 61.2, 6], [15.2, 39.0, 8], [15.6, 33.9, 6], [17.6, 40.2, 6], [18.2, 57.2, 4], [18.9, 51.0, 6], [19.1, 56.1, 2], [20.9, 60.8, 4], [21.5, 52.4, 2], [27.9, 39.8, 6], [32.6, 343.6, 10], [36.2, 77.0, 2], [36.4, 90.2, 4], [39.8, 68.0, 6], [123.8, 166.6, 6], [179.7, 88.4, 2], [308.1, 436.0, 12], [559.6, 794.4, 12]], "BEB_cross_section_Å²": {"12 eV": 0.16, "15 eV": 1.07, "20 eV": 4.72, "30 eV": 11.9, "50 eV": 19.1, "70 eV": 21.7, "100 eV": 22.3, "200 eV": 19.2, "500 eV": 12.1, "1000 eV": 7.6}, "its_peak": {"eV": 94, "Å²": 22.3}, "BEB_rate_coefficient_for_Maxwellian_electrons_m³_per_s": {"kT = 2 eV": {"value": 1.7e-16, "with_the_methods'_highest_and_lowest_ionisation_energies": [1.7e-16, 2.6e-16]}, "kT = 3 eV": {"value": 2e-15, "with_the_methods'_highest_and_lowest_ionisation_energies": [2e-15, 2.4e-15]}, "kT = 5 eV": {"value": 1.7e-14, "with_the_methods'_highest_and_lowest_ionisation_energies": [1.7e-14, 1.9e-14]}, "kT = 10 eV": {"value": 1.1e-13, "with_the_methods'_highest_and_lowest_ionisation_energies": [1.1e-13, 1.2e-13]}}, "on_G₀W₀'s_levels": {"G₀W₀_levels_[binding_eV,kinetic_eV,electrons,make-up]": [[11.0, 77.2, 4, "94% O 2p"], [11.5, 65.1, 6, "99% O 2p"], [11.7, 67.4, 2, "95% O 2p"], [12.0, 61.4, 4, "69% O 2p, 20% C 2p"], [14.1, 39.8, 4, "42% C 2p, 31% O 2p"], [14.1, 46.0, 2, "40% C 2p, 30% O 2p"], [14.2, 38.6, 2, "43% C 2p, 27% O 2p"], [14.7, 38.0, 4, "46% C 2p, 29% H 1s"], [14.8, 33.4, 2, "51% C 2p, 32% H 1s"], [16.1, 37.9, 2, "51% C 2p, 31% O 2p"], [16.2, 55.1, 4, "46% O 2p, 31% C 2p"], [16.3, 45.3, 4, "47% C 2p, 36% O 2p"], [16.7, 53.5, 4, "55% O 2p, 26% C 2p"], [16.7, 61.8, 2, "61% O 2p"], [17.1, 51.4, 2, "56% O 2p, 20% C 2p"], [18.6, 58.7, 4, "35% O 2p"], [19.2, 48.9, 2, "37% O 2p"], [24.5, 52.4, 4, "46% C 2s, 23% H 1s"], [24.6, 41.9, 2, "47% C 2s, 22% H 1s"], [26.6, 341.1, 10, "96% Ga 3d"], [30.6, 81.6, 6, "67% O 2s, 26% C 2p"], [33.8, 67.5, 6, "51% O 2s, 24% C 2s"], [105.6, 165.4, 6, "100% Ga 3p", "DFT's"], [156.4, 87.8, 2, "99% Ga 3s", "DFT's"], [281.8, 435.5, 12, "99% C 1s", "DFT's"], [523.2, 793.8, 12, "100% O 1s", "DFT's"]], "BEB_cross_section_Å²": {"12 eV": 0.217, "15 eV": 1.87, "20 eV": 6.72, "30 eV": 14.8, "50 eV": 22.7, "70 eV": 25.3, "100 eV": 25.7, "200 eV": 21.9, "500 eV": 13.7, "1000 eV": 8.57}, "its_peak": {"eV": 90, "Å²": 25.8}, "BEB_rate_coefficient_for_Maxwellian_electrons_m³_per_s": {"kT = 2 eV": 2.8e-16, "kT = 3 eV": 2.9e-15, "kT = 5 eV": 2.4e-14, "kT = 10 eV": 1.5e-13}, "agreement": "Its first level, at 11.04 eV, is 3% above ωB97M-V's vertical ionisation energy. Its peak is 16% above that on Hartree–Fock's levels, and its rate at kT = 3 eV is 48% above theirs."}, "in_ωB97M-V": {"dipole_moment_D": 0.14, "mean_polarisability_Å³": 16.6}, "atoms_in_ωB97X-D3(BJ)_Å": "Ga 0.000 0.000 0.000; O -1.875 -0.616 0.370; C -2.147 -0.435 -0.860; C -3.503 -0.747 -1.415; O -1.208 -0.005 -1.604; H -3.490 -1.790 -1.769; H -3.724 -0.096 -2.271; H -4.269 -0.652 -0.636; O 0.880 -1.789 -0.245; C 1.253 -1.740 0.971; C 2.084 -2.828 1.579; O 0.916 -0.711 1.640; H 3.143 -2.560 1.442; H 1.898 -3.783 1.070; H 1.883 -2.906 2.655; O 1.468 1.187 -0.690; C 0.903 2.171 -0.113; C 1.493 3.546 -0.151; O -0.172 1.929 0.526; H 0.697 4.301 -0.142; H 2.140 3.664 -1.029; H 2.101 3.679 0.758", "run_times": ["ωB97X-D3(BJ) relaxations of a neutral species, with its vibrations, and its single points in four functionals and with spin–orbit coupling, and its ions at that structure, its Hartree–Fock orbitals and its dipole in small fields, in PySCF (22 atoms): 1,256 s on 16 vCPUs (AMD EPYC).", "ωB97X-D3(BJ) single points of a neutral and its cation, with the neutral's Hartree–Fock orbitals and G0W0 levels, in PySCF (22 atoms): 566 s on 16 vCPUs (Intel Xeon)."]}